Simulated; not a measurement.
{"step": "Al(CH3)2* + RuCl2(CO)3* → Al(CH3)2Cl* + RuCl(CO)3*", "face": "RuAl(100)", "about": "Part of a network of reactions for the thermal atomic layer deposition of RuAl on itself. The slab was cut from the crystal at rev-vdW-DF2's lattice (a = 2.993 Å), and is 8.8 Å thick, with its lowest 57% of atoms held and Al outermost. In rev-vdW-DF2 it had the lowest surface energy of 8 endings of 5 low-index faces that aren't polar, each in its smallest cell, at chemical potentials midway between those of the film's equilibria with its two neighbouring solids. In rev-vdW-DF2's tests of this slab with Cl, CO and an adatom, a finer k-mesh than the energies' moved an energy of adsorption by up to 0.02 eV (0.9%), a wider cell (where the site was the same) by 0.02 eV (0.9%), and more held layers by 0.02 eV (1.2%), where the percentages are of those energies' mean size.", "method": "Plane-wave PAW DFT in our DFT code. rev-vdW-DF2 made the structures and vibrations, from starts that learned potentials proposed, and r²SCAN+rVV10, optB88-vdW and RPBE are single points on those structures. optB88-vdW is close kin to rev-vdW-DF2, so their agreement shows little, and RPBE has no dispersion, so it binds large fragments too weakly. A star marks what is adsorbed. Each fragment is alone in its cell on a clean face, where a film that grows is crowded and rough. Energies are electronic, with no zero-point energy unless they say so. The slab is Al72Ru54, with its lowest 72 atoms held, in a cell of 1.61 nm² by 27.5 Å, with a dipole correction. Its k-mesh is 2×2 shifted for structures and 3×3 for energies, which are extrapolated from a Gaussian smearing of 0.2 eV. Each energy had a search for lower electronic states. rev-vdW-DF2's also tested for a magnet, and the other methods have spin only where it found one. Wavenumbers are with the slab held still, so by the reduced mass the stretch of a bond to one of its atoms is too low, by up to about half where that atom is much the lighter. Reactants and products are each at their lowest found, and apart, from runs that aren't among those timed here. For a metal complex that any cycle doses, a whole silane, H2, O2, O3 and N2O, that is only among the forms in which it lands from the gas. Atoms count as bonded within 1.22 times the sum of their covalent radii plus 0.1 Å, and hollows of different stacking aren't told apart.", "search": "The learned potential PET-MAD began 18 scans and 40 guesses with the bonds half made, and refined the lowest, which it also tried at 24 other places. Another learned potential climbed from 32 copies of the lowest tops. DFT tried 4 of the lowest paths, and a lower one may exist. Moves between sites and conformers are taken to be faster than the step. One calculator jumped between all these structures, which is the likely cause of any warning on its trajectory's energy.", "known_errors": ["Against 15 barriers of small molecules on Ru, Rh, Ir and NiAl, derived from measurements (three are those of functionals that match molecular beams, one of them RPBE), the mean absolute error was 0.41 eV (46% of the mean size) in rev-vdW-DF2, 0.50 (55%) in r²SCAN+rVV10, 0.35 (39%) in optB88-vdW and 0.16 (18%) in RPBE. On average rev-vdW-DF2 put the 7 from the gas 0.56 eV (77%) too low, the 5 splittings on the surface 0.29 eV (31%) too low and the 3 recombinations 0.28 eV (22%) too high. In rev-vdW-DF2, 29 differences between them of over 0.2 eV (0.87 on average) were 58% off, and 86% had the right sign. So rev-vdW-DF2 missed our pass mark (0.2 eV and 25%, with differences under 50% off and 85% right in sign). RPBE met it. Trends between faces are barely tested. No measured case had a halogen, a precursor or a large ligand, or was on Mo or a silicide.", "In all 26 whole reactions that were checked against tabulated enthalpies (of metal halides, carbonyls and RuO₄), all four methods put the way from the gaseous precursor to the film too far uphill, by a mean 1.6 to 1.9 eV a molecule (47% to 57% of the mean size). Their spread doesn't show this error, and how it's shared among the steps is unknown.", "A random 162 steps were searched again on PET-MAD alone, about three times as hard and from another seed. In rev-vdW-DF2 its top was over 0.1 eV lower (about 14% of a typical barrier) in 24, and that much higher in 11. Only 10 of the lower ones were converged saddles that lead to the products, and those were at most 0.5 eV lower.", "As a test of the program alone, VASP made r²SCAN+rVV10 single points on the same structures for 1099 steps of smaller fragments without spin. Its barriers differed from our DFT code's by a mean 0.004 eV (0.6% of their mean size), and by at most 0.03."], "outcome": "On the lowest proposed path DFT found no saddle, and its start relaxed straight to the products. The top is no stationary point: DFT relaxed it with its reacting coordinates held where PET-MAD's path was highest, and with springs on any other bond within the adsorbate that was about to part.", "top_above_the_reactants_eV": {"rev-vdW-DF2": -0.11, "r²SCAN+rVV10": -0.05, "optB88-vdW": -0.11, "RPBE": 0.1, "range": "0.21 eV, of values near zero (0.06 eV without RPBE)"}, "reaction_energy_eV": {"rev-vdW-DF2": -1.31, "r²SCAN+rVV10": -1.38, "optB88-vdW": -1.18, "RPBE": -0.91, "range": "0.47 eV, 39% of their mean size (0.20 eV without RPBE)", "signs": "agree"}, "rates": {"about": "By transition-state theory, at kT/h over the highest in free energy of the top and the two sides, with no tunnelling, diffusion or count of equivalent paths. Where two fragments meet, a constant is per site, and is to be multiplied by both coverages. The adsorbate's atoms vibrate harmonically on a rigid slab, with imaginary modes and those under 50 cm⁻¹ raised to that, which understates the entropy of what is loosely bound.", "°C": [200, 300, 400], "forward": {"rev-vdW-DF2_zero_point_change_to_the_top_eV": -0.01, "rev-vdW-DF2_prefactor_over_the_top_at_300_°C_per_s": "1.4e+12", "log10_rate_constant_per_s": {"rev-vdW-DF2": [13.0, 13.1, 13.1], "r²SCAN+rVV10": [12.7, 12.6, 12.6], "optB88-vdW": [13.0, 13.1, 13.1], "RPBE": [11.1, 11.3, 11.4], "range": [1.9, 1.8, 1.7], "range_without_RPBE": [0.3, 0.5, 0.5]}}, "backward": {"rev-vdW-DF2_zero_point_change_to_the_top_eV": 0.0, "rev-vdW-DF2_prefactor_over_the_top_at_300_°C_per_s": "6.2e+13", "log10_rate_constant_per_s": {"rev-vdW-DF2": [0.6, 3.1, 4.9], "r²SCAN+rVV10": [-0.5, 2.0, 3.8], "optB88-vdW": [1.9, 4.2, 5.8], "RPBE": [2.9, 4.8, 6.2], "range": [3.4, 2.8, 2.4], "range_without_RPBE": [2.4, 2.2, 2.0]}}}, "in_rev-vdW-DF2": {"apart": {"Al(CH3)2*": "Al to 4 Al and 1 Ru; C to 1 Al", "RuCl2(CO)3*": "Ru to 1 Al; O to 1 Al; Cl to 1 Al (×2)", "Al(CH3)2Cl*": "Al to 4 Al and 1 Ru; C to 1 Al; Cl to 1 Al", "RuCl(CO)3*": "Ru to 3 Al and 1 Ru; C to 4 Al and 1 Ru; O to 2 Al; Cl to 1 Al"}, "along_the_path": {"top": {"eV_against_the_top_on_the_structures_mesh": 0.0, "parting_Ru10–Cl18_Å": 3.02, "forming_Al1–Cl18_Å": 3.76, "bonded": "Al to 4 Al and 1 Ru; C to 1 Al (×3); Ru to 2 Al; Cl to 1 Al (×2)"}, "after": {"eV_against_the_top_on_the_structures_mesh": -1.15, "parting_Ru10–Cl18_Å": 4.73, "forming_Al1–Cl18_Å": 2.34, "bonded": "Al to 4 Al and 1 Ru; C to 1 Al (×2); Ru to 4 Al; Cl to 1 Al (×2)"}}, "at_the_top": {"bonds_to_the_slab_Å": {"Al1–Ru(s)": [2.48], "Al1–Al(s)": [2.57, 2.85, 2.86, 3.0], "C6–Al(s)": [2.28], "Ru10–Al(s)": [2.79, 2.93], "C11–Al(s)": [2.1], "C15–Al(s)": [2.52], "Cl17–Al(s)": [2.28], "Cl18–Al(s)": [2.33]}, "own_bonds_Å": {"Al1–C2": 1.97, "Al1–C6": 2.08, "Ru10–C11": 2.01, "C11–O12": 1.19, "Ru10–C13": 1.89, "C13–O14": 1.15, "Ru10–C15": 1.85, "C15–O16": 1.17, "Ru10–Cl17": 2.54}, "bader_charge_e": -1.91, "bader_charges_e": {"Al1": 1.99, "C2": -0.72, "C6": -0.92, "Ru10": 0.48, "C11": 0.4, "O12": -1.12, "C13": 0.96, "O14": -1.1, "C15": 0.72, "O16": -1.13, "Cl17": -0.75, "Cl18": -0.82}, "work_function_eV": {"clean": 3.39, "with_it": 4.35}, "d_band_centre_of_the_bonded_atoms_when_clean_eV": -1.23, "largest_move_of_a_slab_atom_Å": 0.49, "wavenumbers_cm-1": "36i 27 41 50 59 71 81 83 84 88 93 97 112 130 157 181 191 199 207 209 217 220 239 285 348 378 402 434 443 462 464 516 523 536 599 602 632 633 667 1177 1208 1377 1385 1392 1394 1726 1887 1998 2901 2922 2951 2988 2993 3001", "structure_Å": "Al1 0.00 0.00 1.71; C2 0.02 -1.14 3.31; H3 0.90 -0.93 3.94; H4 0.03 -2.22 3.08; H5 -0.88 -0.95 3.93; C6 0.03 1.94 2.46; H7 -0.01 3.01 2.19; H8 -0.84 1.82 3.13; H9 0.96 1.85 3.05; Ru10 -6.54 1.40 2.27; C11 -8.53 1.62 2.24; O12 -9.34 1.50 3.10; C13 -6.22 1.44 4.14; O14 -6.02 1.42 5.27; C15 -6.77 -0.43 2.52; O16 -7.01 -1.50 2.92; Cl17 -6.22 3.91 2.41; Cl18 -3.52 1.22 2.26; Ru(s) -0.01 -0.22 -0.76; Al(s) 0.01 2.07 0.18; Al(s) -2.31 -0.22 0.06; Al(s) 0.01 -2.50 0.04; Al(s) 2.30 -0.25 0.02; Al(s) -8.51 1.87 0.15; Al(s) -6.32 -0.26 0.05; Al(s) -6.33 4.01 0.14; Al(s) -4.17 1.84 0.11"}}, "notes": ["Whatever has over nine atoms other than H is in a wider cell than the rest. Each energy is taken against its own cell's clean slab.", "In rev-vdW-DF2, r²SCAN+rVV10, optB88-vdW the top lies below the reactants or the products, so the barrier is only the rise to the higher of those."], "run_times": ["a search for a fragment's poses with the learned potential PET-MAD (135 atoms): 609 s on 16 vCPUs (Intel Xeon).", "a search for a step's saddles with the learned potential PET-MAD (144 atoms): 7,993 s on 16 vCPUs (Intel Xeon).", "rev-vdW-DF2 search for a saddle and its ends in our DFT code, with the learned potential PET-MAD choosing the steps, 2 runs (144 atoms): 620 to 5,518 s each on 16 vCPUs (AMD EPYC).", "rev-vdW-DF2 relaxation of a slab in our DFT code (126 atoms): 84 s on 16 vCPUs (AMD EPYC).", "rev-vdW-DF2 single point on a slab in our DFT code, with a search for lower electronic states, 3 runs (126 to 144 atoms): 52 to 1,340 s each on 16 vCPUs (AMD EPYC, Intel Xeon).", "r²SCAN+rVV10 single point on a slab in our DFT code, with a search for lower electronic states, 2 runs (126 to 144 atoms): 325 to 402 s each on 16 vCPUs (AMD EPYC, Intel Xeon).", "optB88-vdW single point on a slab in our DFT code, with a search for lower electronic states, 2 runs (126 to 144 atoms): 91 to 94 s each on 16 vCPUs (AMD EPYC).", "RPBE single point on a slab in our DFT code, with a search for lower electronic states, 2 runs (126 to 144 atoms): 63 to 236 s each on 16 vCPUs (AMD EPYC, Intel Xeon).", "searches for saddles and their ends with a learned potential, and not DFT (144 atoms): 34 s on one shared H100.", "rev-vdW-DF2 force constants of an adsorbate by finite differences in our DFT code, 3 runs (144 atoms): 997 to 2,096 s each on 16 vCPUs (AMD EPYC)."]}